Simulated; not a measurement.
{"formula": "Ga2SbAs", "space_group": "P-4m2", "property": "vacancy", "of": {"defect": "Ga vacancy", "charge": 0}, "method": {"name": "r²SCAN+rVV10 supercell, relaxed in a fixed cell", "program": "dft", "known_error": "In 25 pure metals the vacancy's energy was 0.3 eV from the measured one on average and up to 1.1 eV off, and five vacancies other than O's in compounds with a gap were 0.2 to 1.1 eV too low; no alloy or metallic compound was checked, and of magnetic compounds only two oxides, whose O vacancies were 0.3 and 0.9 eV too high."}, "notes": ["It is in a supercell of 64 atoms that repeats every 11.8 Å.", "In the compound the chemical potential of Ga is at most its element's, and wherever it is lower, the vacancy costs less by as much.", "The search can miss a lower form, in which a neighbouring anion moves into the empty site. Our studies of charges, which also began from that form, put 8 of 47 such vacancies 0.3 to 1.2 eV lower when neutral.", "This functional tends to spread holes that may really be localised, with a distortion and a deep level, and no starting structure was made to localise a single one.", "Only the neutral defect was calculated, though in a crystal with a gap a charged one may cost less.", "The values leave out spin–orbit coupling.", "The remaining notes are on the crystal's structure and ground state.", "The ground state's two gaps alone don't show whether spin–orbit coupling has inverted the bands.", "With spin–orbit coupling a gap in r²SCAN+rVV10 is usually too narrow, unless the bands are inverted, so it needn't be nearer the real one than the gap without."], "caution": "Some of these results are doubtful; see the notes after them.", "values": {"formation_energy_with_its_atom_put_in_its_element_eV": 2.4, "the_same_with_no_atom_moved_eV": 3.07, "element_as": "α-Ga (space group Cmce)", "change_of_net_moment_muB": null}, "structure": {"cell": {"a": 4.157, "c": 5.88}, "sites": [["Ga", "2g", 0, 0.5, 0.2672], ["Sb", "1a", 0, 0, 0], ["As", "1c", 0.5, 0.5, 0.5]], "relaxed_in": "r²SCAN+rVV10", "starting_structure": "an ordered model of a disordered alloy, made by putting other elements into a structure from the Materials Project or the Crystallography Open Database and relaxing it with the learned potential PET-OMat"}, "ground_state": {"method": "r²SCAN+rVV10", "program": "dft", "energy_above_hull_meV_per_atom": 35, "magnetic_order": "none"}, "notes_on_the_results": {"notes": ["Relaxing moves the nearest atoms: 2 As by 0.17 Å inwards; 2 Sb by 0.41 Å inwards. The only distance that shortens by 0.4 Å or more, to under 3.6 Å, is Sb–Sb, from 4.16 to 3.19 Å.", "It has no moment in this cell, where both spins share an odd number of electrons equally, though a lone vacancy would have at least one unpaired. The crystal's gap in r²SCAN+rVV10 is 0.30 eV, and the vacancy leaves 3.0 holes in the valence band or near it. Electrons or holes crowd the band of so small a cell, and an estimate of that, 0.11 eV, has been taken off the energy. Even so, the vacancy's energy can lie 0.5 eV from a lone one's.", "A learned potential (PET-OMat) gave DFT its first guess, and found no other low minimum by pushing the atoms around this vacancy. From the undistorted crystal, DFT reached the same energy. Three further starting structures for DFT had a new bond between two of the vacancy's anions. Those gave no clearly lower form.", "The remaining notes are on the crystal's structure and ground state.", "In r²SCAN+rVV10, a gap as narrow as this crystal's is often half the real one, or less."]}, "run_times": {"this_property": ["The learned potential PET-OMat, relaxations of a supercell with a vacancy (63 atoms, 1 defect position): 44 s on 16 vCPUs (AMD EPYC).", "r²SCAN+rVV10 relaxation in a fixed cell, 6 runs (2×2×2 k-mesh): from 32 s (64 atoms, 5 steps) to 1.7 min (63 atoms, 8 steps) on 16 vCPUs (AMD EPYC), summing to 6.4 min.", "r²SCAN+rVV10 single point, 12 runs (63 atoms): from 28 s (2×2×2 k-mesh) to 92 s (2×2×2 k-mesh, spin-polarised) on 16 vCPUs (AMD EPYC), summing to 12 min.", "r²SCAN+rVV10 single point, 2 runs (4 atoms): 6 s (128 k-points) and 10 s (720 k-points) on 4 vCPUs (AMD EPYC).", "Together these used 5.1 vCPU-hours.", "Its runs, timed or not, include those on the perfect crystal, but not any shared ones behind its element's energy."]}}